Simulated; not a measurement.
{"formula": "YCuOSe", "space_group": "P4/nmm", "property": "Seebeck coefficient against doping and temperature", "of": {"carriers": "electrons"}, "method": {"name": "Boltzmann equation at a constant relaxation time, on HSE06's bands with spin–orbit coupling, as our own script fitted them to its levels and r²SCAN's", "program": "The DFT code and BoltzTraP2 26.3.1", "known_error": "In our only tests with gaps over 1 eV in r²SCAN, on three oxides and TiCoSb, whose gaps reach 2.2 eV, it fell short of all 14 measured coefficients, typically by a third. Our checks add no k-points between the lines that a note describes, so a value can occasionally be off by several times what they show, above all where many bands cross near an edge, as in a supercell."}, "notes": ["Each mass is that of one parabolic band with as many electrons and the same conductivity or Seebeck coefficient.", "The values without an axis are for grains of all orientations side by side.", "While one sign of carrier conducts, the coefficient depends on how the relaxation time changes with energy, and not on its length. The second set of values has scattering in proportion to the density of states, which in doped crystals missed measurements by more, nearly always falling short, and sometimes had the wrong sign.", "Doping only moves the Fermi level in the static crystal's bands, which is crude at 10²¹ per cm³. Phonon drag and polarons are left out, and whether the crystal can be so doped or so heated isn't calculated.", "The remaining notes are on the crystal's structure and ground state.", "r²SCAN puts Cu's and Ag's filled d levels too high, so such a compound's gap is typically 0.6 to 1.1 eV too narrow, and can close."], "caution": "Some of these results are doubtful; see the notes after them.", "values": {"net_doping_per_cm3": [1e+18, 1e+19, 1e+20, 1e+21], "seebeck_coefficient_microvolt_per_K": {"300 K": [-329, -149, -44, null], "600 K": [-423, -232, -88, null], "900 K": [-490, -296, -141, null]}, "seebeck_coefficient_with_scattering_by_density_of_states_microvolt_per_K": {"300 K": [-280, -106, -14, null], "600 K": [-365, -176, -32, null], "900 K": [-418, -224, -58, null]}, "seebeck_coefficient_by_axis_microvolt_per_K": {"a": {"300 K": [-330, -150, -46, null], "600 K": [-426, -235, -93, null], "900 K": [-494, -301, -146, null]}, "c": {"300 K": [-325, -145, -34, null], "600 K": [-413, -221, -67, null], "900 K": [-471, -277, -118, null]}}, "conductivity_over_relaxation_time_1e18_per_ohm_m_s": {"300 K": [0.099, 0.96, 7.7, null], "600 K": [0.091, 0.88, 7.3, null], "900 K": [0.08, 0.79, 6.6, null]}, "conductivity_over_relaxation_time_by_axis_1e18_per_ohm_m_s": {"a": {"300 K": [0.12, 1.1, 9.3, null], "600 K": [0.11, 1.0, 9.0, null], "900 K": [0.096, 0.95, 8.2, null]}, "c": {"300 K": [0.067, 0.63, 4.4, null], "600 K": [0.058, 0.56, 4.0, null], "900 K": [0.048, 0.46, 3.4, null]}}, "fermi_level_above_the_conduction_band_bottom_eV": {"300 K": [-0.03, 0.05, 0.24, null], "600 K": [-0.12, 0.01, 0.22, null], "900 K": [-0.24, -0.06, 0.19, null]}, "conductivity_mass_in_electron_masses": {"300 K": [0.28, 0.29, 0.37, null], "600 K": [0.31, 0.32, 0.39, null], "900 K": [0.35, 0.36, 0.43, null]}, "seebeck_mass_in_electron_masses": {"300 K": [0.28, 0.28, 0.31, null], "600 K": [0.29, 0.29, 0.33, null], "900 K": [0.32, 0.33, 0.4, null]}, "highest_power_factor_over_relaxation_time_1e10_W_per_m_K2_s": {"300 K": 2.2, "600 K": 14, "900 K": 38}, "doping_at_that_power_factor_per_cm3": {"300 K": 1e+19, "600 K": 6e+20, "900 K": 8e+20}, "seebeck_coefficient_at_that_power_factor_microvolt_per_K": {"300 K": -134, "600 K": -74, "900 K": -114}, "with_a_coefficient_of_at_least_100_microvolt_per_K": {"highest_power_factor_over_relaxation_time_1e10_W_per_m_K2_s": {"600 K": 5.9}, "doping_at_that_power_factor_per_cm3": {"600 K": 4e+19}, "seebeck_coefficient_at_that_power_factor_microvolt_per_K": {"600 K": -132}}, "gap_of_these_bands_eV": 2.34}, "structure": {"origin_choice": 2, "cell": {"a": 3.872, "c": 8.737}, "sites": [["Y", "2c", 0.25, 0.25, 0.3723], ["Cu", "2a", 0.75, 0.25, 0], ["O", "2b", 0.75, 0.25, 0.5], ["Se", "2c", 0.25, 0.25, 0.8185]], "relaxed_in": "r²SCAN", "starting_structure": "a calculated one from the Materials Cloud three-dimensional crystals database, as copied in the data set Massive Atomic Diversity"}, "ground_state": {"method": "r²SCAN", "program": "dft", "energy_above_hull_meV_per_atom": 13, "magnetic_order": "none"}, "notes_on_the_results": {"notes": ["The bands are r²SCAN's, corrected by a fit to HSE06's own levels at 41 k-points. Near the edges the fit misses a point that is left out of it by about 4 meV, on average.", "The bands have a gap of 2.34 eV, against a gap of 1.71 eV in r²SCAN with spin–orbit coupling.", "Within 0.3 eV of their bottom, the conduction bands have minima at Γ (one valley).", "The sums count the calculated bands' states within 1.2 eV of the band edges, with BoltzTraP2's limit on the Fermi function's argument (fd._FD_XMAX) set to 60. For the second set, our script finds the mean squared velocity at each energy in bins of 0.005 meV, on up to eight randomly shifted k-meshes.", "BoltzTraP2 interpolated the bands from 348 k-points that symmetry leaves distinct, and misses further points near the edges by about 1 meV. The crystal's lattice planes lie up to 8.7 Å apart, so each k-point near a band edge was put on a line of 12 across the zone, at right angles to those planes. As a check, the sums were repeated with lines of half as many, and with a Fourier series that is smoother from one line to the next, each time with other random shifts. That changes the given tables of Seebeck coefficients and conductivities by 1% or less, with a coefficient's size taken as at least 86 μV/K and at most 500.", "A null Seebeck coefficient at one doping is where the Fermi level would lie over 0.5 eV beyond the gap, which wasn't calculated.", "The highest power factor is sought among the dopings of 10¹⁷ to 10²¹ per cm³ that give the coefficient the carriers' own sign, and leave the Fermi level within 0.5 eV of the gap. At 600 and 900 K it is still rising at one of those limits. At 600 K its coefficient is under 100 μV/K in size, so the carriers' own conduction of heat would leave a poor thermoelectric."]}, "run_times": {"this_property": ["r²SCAN+SOC single point with band energies, 5 runs (8 atoms, 72 k-points): from 11 s (bands at 40 k-points) to 28 s (bands at 110 k-points) on 16 vCPUs, summing to 91 s.", "r²SCAN+SOC single point with band energies, 3 runs (8 atoms, 72 k-points): from 20 s (bands at 6 k-points) to 24 s (bands at 16 k-points) on 4 vCPUs (AMD EPYC), summing to 68 s.", "Gaussian-process model of a hybrid's correction to the bands, 3 runs: 1 s each on 4 vCPUs (Intel Xeon), summing to 3 s.", "HSE06+SOC single point with band energies, 2 runs (8 atoms, 36 k-points, light settings): 87 s (bands at 18 k-points) and 89 s (bands at 13 k-points) on 16 vCPUs (AMD EPYC).", "BoltzTraP2, band interpolation and Boltzmann transport, 3 runs (8 atoms, 6 bands): from 14 s (348 irreducible k-points) to 18 s (251 irreducible k-points) on 4 vCPUs (Intel Xeon), summing to 48 s.", "BoltzTraP2, band interpolation and search for valleys (8 atoms, 6 bands, 134 irreducible k-points): 3 s on 4 vCPUs (Intel Xeon).", "Together these used 79 vCPU-minutes."]}}